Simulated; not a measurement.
{"film": "amorphous In–Ga oxide (In:Ga = 2:1)", "defect": "one added H", "method": "Plane-wave PAW DFT in VASP 6.6.1, with the potentials In_d, Ga_d_GW, Zn, O and H, at 450 eV, in a periodic amorphous cell of about 72 metal atoms, made self-consistent at the one k-point (¼, ¼, ¼). Each run begins with a rough one in PBEsol, which in a charged cell gives a BRMIX warning, as it starts from neutral atoms. Every run is a single point at a structure that r²SCAN relaxed in our DFT code, in a cell that a learned potential had quenched. A defect's structure is a minimum from a search about one site. It needn't be the lowest there, nor its charge the stable one. The cell has one defect for about 100 O, and a uniform background cancels any charge. Its O are matched to the perfect film's by the least movement, which also names any vacant site, and a distance from the defect is from the nearest of that site and its H. r²SCAN and LAK are meta-GGAs, and HSE06 is a screened hybrid. A shift is a core electron's binding energy, as XPS sees it, less its element's mean in the perfect cell. An initial-state shift has no hole, and is that of the depth of r²SCAN's 1s level, for the metals too. A shift with the hole comes from the cost in total energy of taking an electron from one atom's O 1s, In 3d, Ga 2p or Zn 2p shell and out of the cell, while the valence electrons relax, without spin, and the atoms and the other core electrons are held. That cost less the 1s level's depth is set against its mean over eight O, or two atoms of that metal, drawn at random from the perfect cell, and the difference is added to the initial-state shift. A defect's cell is aligned with the perfect one on the levels of the half of the atoms that lie furthest from the defect. The atoms described are any hydroxyl's O, the nearest metal to any H on metal and, where electrons are trapped, the nearby metal or pair of metals whose spheres gain most s electrons in r²SCAN. Beside an H, those must also match the metals that hold the electrons in our DFT code. If that leaves no O or no metal, the most changed one is added, which is that within 4 Å whose 1s level the defect moves most, up or down. In, Ga and Zn count as bonded to O within 2.65, 2.35 and 2.5 Å, and to H within 2.45, 2.2 and 2.25, and H to O within 1.3.", "film's_making": "The film is modelled by 8 cubic, periodic and stoichiometric cells of 180 atoms, with no surface and no hydrogen of their own. A learned potential cooled each from a melt, at 10 K/ps from 1,900 to 700 K, at no pressure. r²SCAN relaxed the cells to zero pressure, though a cube keeps a shear stress of about 1 GPa, and aged them: it put a vacancy (neutral, and +2) or a proton at each O, or a hydride beside each metal atom, relaxed, undid that and relaxed again, and kept any form that was over 0.04 eV lower with no O–O or metal–metal bond. A wider search can still find lower ones. A sputtered or ALD film isn't made so, and its structure may differ.", "known_errors": "An initial-state shift can have the wrong sign beside a defect: in our first 450 or so defects, r²SCAN's hole added 0.4 to 1.0 eV at a hydroxyl, and took 0.3 to 1.0 eV from a metal with trapped electrons, 0.2 ± 0.1 from a hydride's metal and 0.1 ± 0.2 from an O beside a vacancy. Beside a charged defect that was alone, with no free carriers, the shifts would be roughly 0.2 eV higher for each positive charge and lower for each negative one, which can be 100% of them, and that isn't added. The few drawn atoms leave the zero of the shifts with a hole unsure by about 0.04 eV, or 8% of a shift of 0.5 eV. In five defects' cells, a cutoff of 600 eV or four k-points moved r²SCAN's shifts by at most 0.01 eV, or 2% of their mean size. Between gases, such shifts were within about 5% of those of PySCF with all electrons, though each metal had only two or three gases. No larger cell was tried, and no second code has repeated a film.", "lab_check": "Against hydroxyls' measured O 1s shifts in eight crystalline hydroxides and oxyhydroxides, r²SCAN's were 14% (0.16 eV) off on average, mostly too small, which passes our bar of 25%. LAK's and HSE06's were 12% off. In amorphous InGaZnO₄, ZnGa₂O₄ and ZnAl₂O₄, seven separations of O 1s from a metal's line, less the same in that metal's own oxide, were 92% (0.23 eV) off in r²SCAN, which misses that bar, though the sources themselves scatter by 0.1 to 0.3 eV. The shifts of metal–metal bonds in GaSe and InSe had the right sign and were 33% too small, but are too few for a test. No shift at a vacancy or a hydride was checked.", "series": "XPS shifts: added H atoms in amorphous In–Ga oxide (In:Ga = 2:1)", "cell": {"name": "cell 3, site 146", "atoms_with_no_defect": "In48 Ga24 O108", "side_Å": 13.19, "film's_density_g/cm³": 6.44}, "charge": "−1", "hydrogen_is": "H on metal", "atoms_within_4_Å_of_the_defect_or_described_below,_by_their_numbers_in_this_cell,_xyz_in_Å": "H 180: 0.00 0.00 0.00; In 0: 1.22 -0.50 -1.30; In 31: -1.60 0.46 1.00; O 93: -1.96 0.70 -1.28; O 130: -0.41 -0.70 2.44; Ga 59: 0.96 2.44 0.13; O 154: 2.02 1.42 -0.99; O 134: 1.22 1.59 1.87; O 171: 2.40 -1.19 0.88; O 123: -0.76 2.73 0.90; O 89: 1.12 -2.55 -1.13; In 43: 1.66 -0.31 2.67; O 176: -1.32 -1.79 -2.26; O 178: -2.90 -1.24 0.48; O 146: 0.58 0.15 -3.25; Ga 65: -2.81 -1.17 -1.38; O 117: -0.17 3.16 -1.60; In 22: -0.90 1.69 -3.08; O 129: -2.14 1.61 2.76; Ga 64: -0.28 -3.39 -1.99", "about_this_form": ["This form came from a search for H on metal, which usually isn't the lowest at this charge: in r²SCAN a hydroxyl beside a metal–metal bond is often lower.", "The film doesn't go back once this defect is undone, so its changes include a lasting rearrangement."], "atoms": [{"line": "O 1s of atom 134", "is": "the most changed O within 4 Å", "neighbours_(and_how_many_O_each_metal_has)": "Ga at 1.95 Å (5 O), In at 2.11 Å (6 O), In at 2.22 Å (6 O), In at 2.26 Å (6 O)", "from_the_defect_Å": 2.74, "in_the_perfect_film": "Ga at 1.90 Å (5 O), In at 2.17 Å (6 O), In at 2.20 Å (6 O), In at 2.36 Å (6 O)", "moved_from_there_Å": 1.69, "initial-state_shift_in_r²SCAN_eV": -0.76, "of_which_the_change_from_the_perfect_film_eV": -0.47, "shift_with_the_hole_eV": {"r²SCAN": -0.65, "LAK": -0.69, "HSE06": -0.67}}, {"line": "In 3d of atom 0", "is": "the nearest metal to an H on metal", "neighbours": "O at 2.06, 2.11, 2.15, 2.37 and 2.57 Å; H at 1.85 Å; nearest metal Ga at 3.28 Å", "from_the_defect_Å": 1.85, "in_the_perfect_film": "O at 2.08, 2.13, 2.19, 2.20, 2.36 and 2.41 Å; nearest metal Ga at 3.10 Å", "moved_from_there_Å": 0.24, "initial-state_shift_in_r²SCAN_eV": -0.08, "of_which_the_change_from_the_perfect_film_eV": -0.12, "shift_with_the_hole_eV": {"r²SCAN": -0.29, "LAK": -0.28, "HSE06": -0.29}}], "other_atoms_within_4_Å": {"columns": "the atom (and its neighbours), its distance from the defect in Å, its initial-state shift in r²SCAN, and the change in that from the perfect film, in eV", "rows": ["In 31 (6 O and 1 H, was 6 O) 1.94 0.01 0.14", "O 93 (In3Ga) 2.44 -0.42 -0.14", "O 130 (In2Ga) 2.57 -0.87 -0.16", "Ga 59 (5 O) 2.62 -0.35 0.21", "O 154 (In2Ga) 2.66 -0.47 0.31", "O 171 (In3Ga) 2.82 0.21 0.05", "O 123 (In3Ga, was In2Ga) 2.97 -0.16 0.40", "O 89 (In2Ga) 3.01 -0.40 -0.14", "In 43 (6 O) 3.16 -0.44 -0.66", "O 176 (InGa2) 3.17 -0.46 0.12", "O 178 (In2Ga) 3.19 -0.49 -0.09", "O 146 (In4) 3.30 0.00 0.04", "Ga 65 (5 O) 3.34 0.00 0.01", "O 117 (In3Ga) 3.54 0.23 -0.14", "In 22 (6 O) 3.63 0.62 0.00", "O 129 (In4) 3.84 -0.38 -0.13", "Ga 64 (6 O) 3.94 -0.31 -0.01"]}, "initial-state_shifts_in_r²SCAN_of_the_cell's_108_O": {"mean_change_from_the_perfect_film_of_the_12_within_4_Å_eV": -0.03, "greatest_eV": {"here": 1.17, "at_the_same_sites_in_the_perfect_film": 1.18}, "number_over_+0.8_eV": {"here": 3, "at_the_same_sites_in_the_perfect_film": 4}}, "rough_addition_to_the_shifts_beside_the_defect_if_it_were_alone,_with_no_background_or_free_carriers,_as_a_point_charge_in_the_film's_calculated_static_permittivity_eV": -0.17, "mean_seconds_for_one_hole_on_16_vCPUs,_with_the_last_two_starting_from_r²SCAN's_orbitals": {"the start in PBEsol": 316, "r²SCAN": 529, "LAK": 790, "HSE06": 3162}, "run_times": ["r²SCAN ground state, with core levels and field gradients, in VASP, 2 runs (180 to 181 atoms): 665 to 1,109 s each on 16 vCPUs (AMD EPYC).", "single points with a core hole in r²SCAN, then LAK, then HSE06, in VASP, 2 runs (181 atoms): 4,623 to 4,973 s each on 16 vCPUs (AMD EPYC).", "LAK ground state, with core levels and field gradients, in VASP (181 atoms): 920 s on 16 vCPUs (AMD EPYC).", "HSE06 ground state, with core levels and field gradients, in VASP (181 atoms): 3,613 s on 16 vCPUs (AMD EPYC)."]}